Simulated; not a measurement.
{"formula": "LiAsSe2", "space_group": "P1", "property": "effective masses", "method": {"name": "r²SCAN without spin–orbit coupling or phonons, as the bare bands' conductivity masses, averaged over each edge's carriers at 300 K", "program": "The DFT code and BoltzTraP2 26.3.1", "known_error": "In our tests against HSE06 with spin–orbit coupling, r²SCAN's mean masses were 8% off for the electrons of 12 semiconductors and 13% off for the holes of nine, which were mostly too light."}, "notes": ["A carrier's mass is the harmonic mean over directions.", "The distance to the next band is the least at one k-point, among the states within 0.1 eV of the edge.", "Coordinates of k are in the reciprocal axes of the conventional cell."], "caution": "The crystal's structure or ground state is in some doubt; see the notes after the results.", "values": {"electron_mass_mₑ": 0.31, "electron_masses_by_direction_mₑ": {"at 4° from b": 0.17, "along a": 0.3, "at 4° from the normal to the ab plane": 2.7}, "electron_density_of_states_mass_mₑ": 0.76, "effective_density_of_conduction_states_at_300_K_per_cm3": 1.7e+19, "conduction_bottom_at": "near k = (0.45, −0.5, 0.31)", "distance_to_the_next_conduction_band_eV": 0.28, "hole_mass_mₑ": 0.56, "hole_masses_by_direction_mₑ": {"at 13° from a": 0.29, "at 9° from b": 0.71, "at 16° from the normal to the ab plane": 1.9}, "hole_density_of_states_mass_mₑ": 0.84, "effective_density_of_valence_states_at_300_K_per_cm3": 1.9e+19, "valence_top_at": "zone-boundary point k = (0.5, 0.5, −0.5)", "distance_to_the_next_valence_band_eV": 0.34}, "structure": {"cell": {"a": 5.546, "b": 5.603, "c": 6.732, "alpha": 112.16, "beta": 109.68, "gamma": 91.45}, "sites": [["Li", "1a", 0, 0, 0], ["Li", "1a", 0.2525, 0.7535, 0.4938], ["As", "1a", 0.5168, 0.4265, 0.9747], ["As", "1a", 0.7827, 0.2679, 0.4894], ["Se", "1a", 0.1913, 0.2281, 0.4514], ["Se", "1a", 0.4719, 0.9928, 0.9451], ["Se", "1a", 0.7125, 0.6619, 0.4138], ["Se", "1a", 0.9362, 0.4767, 0.9233]], "relaxed_in": "r²SCAN", "starting_structure": "a calculated one from the Alexandria database"}, "ground_state": {"method": "r²SCAN", "program": "dft", "energy_above_hull_meV_per_atom": 12, "magnetic_order": "none"}, "notes_on_the_results": {"notes": ["The remaining notes are on the crystal's structure and ground state.", "The crystal lies 12 meV per atom above another structure of this formula, a measured one (COD 4102046) in space group Cc.", "At its size, the gap in r²SCAN is typically 20 to 40% too narrow, by our tests, and can be under half the real one."]}, "run_times": {"this_property": ["r²SCAN single point with band energies, 5 runs (8 atoms, 4×4×4 k-mesh): from 12 s (bands at 251 k-points) to 44 s (bands at 170 k-points) on 16 vCPUs (Intel Xeon), summing to 1.9 min.", "r²SCAN single point with band energies (8 atoms, 4×4×4 k-mesh, bands at 1 k-point): 19 s on 4 vCPUs (Intel Xeon).", "BoltzTraP2, band interpolation and Boltzmann transport (8 atoms, 4 bands, 657 irreducible k-points): 10 s on 4 vCPUs (Intel Xeon).", "Together these used 32 vCPU-minutes."]}}